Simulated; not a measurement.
{"material": "Al0.67Sc0.33N with Zn on 8.33% of the cation sites and O on 8.33% of the anion sites, stress-free", "wanted": "its permittivity, stiffness and piezoelectric constants", "series": ["Wurtzites with 4 Zn on cation sites and 4 O on anion sites, in a cell of 48 formula units, stress-free: the host changes", "Al0.67Sc0.33N with 4 X on cation sites and 4 O on anion sites, in a cell of 48 formula units, stress-free: the element X changes", "Al0.67Sc0.33N with n Zn on cation sites and n O on anion sites, in a cell of 48 formula units, stress-free: the number n changes"], "method": "Plane-wave PAW DFT in our DFT code, at 0 K, in a neutral periodic cell of 48 formula units, Al28Sc16Zn4N44O4, with a smooth cutoff centred at 570 eV (510 in HSE06). Structures were searched with the learned potential PET-MAD, and relaxed on the forces of r²SCAN+rVV10. The cations are in one fixed quasi-random arrangement. Vacancies and guest anions are on the lowest sites that a search of the stress-free phase found. The cell's a and c are relaxed, and it keeps its hexagonal shape. Values in r²SCAN, PBEsol, LDA and HSE06 are each relaxed again in that functional, on its own lattice. Gaps are between the last filled and the first empty level on four k-points that include Γ, after a search for lower electronic states. Optical permittivities and Born charges are by perturbation theory, on k-points that our DFT code refines. The ions' harmonic response, the stiffness and the Berry phases are by finite differences on the k-point (¼, ¼, ¼), and in HSE06 on those four points.", "definitions": "Permittivities are relative and at fixed strain, stiffnesses are at fixed field, and piezoelectric constants are the proper ones. All are those of one domain, with no part from moving walls, hopping defects or a change of phase. Axis 3 is c, from a cation to the anion that it bonds along c, and the tensors are averaged about it. d33f = e33/C33 and e31f = e31 − e33·C13/C33 are a clamped film's, kt² = e33²/(e33² + ε₀·ε33·C33), and the sound speed is the longitudinal one at open circuit. The effective polar frequency is that at which one vibration with all the Born charges' strength would give the ions' part of the permittivity. The shifts are means along axis 3, for a field or a strain along it, and linearity is tested only there. Coordinations are Hoppe's effective ones.", "known_errors": ["Mean errors of r²SCAN+rVV10 against measurements at room temperature, with marks that were set beforehand: undoped wurtzites' stiffness, 5% on 15 values (mark 10%); undoped wurtzites' piezoelectric constants, 17% on 6 values (mark 20%); undoped wurtzites' static permittivity, 8% on 5 values (mark 15%); AlScN's stiffness, 5% on 14 values (mark 10%) and 8% on 6 changes with doping (mark 50%); AlScN's piezoelectric constants e, 10% on 11 values (mark 20%) and 22% on 2 changes with doping (mark 50%); AlScN's piezoelectric constants d, 13% on 7 values (mark 30%); d33 in wurtzite alloys other than AlScN, 57% on 4 values (mark 30%), which misses; their gain in d33, 37% on 6 changes with doping (mark 50%); AlN alloys' coupling, 36% on 7 values (mark 30%) and 65% on 2 changes with doping (mark 50%), which misses; AlN alloys' sound speed, 6% on 5 values (mark 7%) and 20% on 3 changes with doping (mark 50%); AlN alloys' static permittivity, 19% on 8 values (mark 20%); wurtzites' optical permittivity, 12% on 11 values (mark 10%) and 37% on 5 changes with doping (mark 50%), which misses.", "For AlN and its alloys alone, the sizes were off by these amounts: static permittivity −35 to +15% (9 values); constants e −13 to +24% (14 values); constants d −22 to +28% (9 values); coupling −4 to +94% (7 values); stiffness −16 to +14% (19 values); optical permittivity −6 to −3% (3 values).", "Most alloys' measured values are films' or resonators', and laboratories differ by up to about half, so that error may not all be the method's. Strained films, GaN's piezoelectric constants and hosts other than AlN, GaN and ZnO weren't checked against measurements.", "Against denser k-meshes, in three alloys, the semilocal permittivities, stiffnesses and e33 moved by 0.2% at most, and the shears' e by under 2%.", "In 8 polar cells VASP, along our DFT code's patterns of shifts, differed on average by 12.6% in the ions' part of ε33, 1.2% in e33 and 0.3% in C33.", "In 12 nitride alloys, the standard deviation between two or three quasi-random arrangements was 0 to 8% in e33, 1 to 12% in d33f and 0 to 5% in ε33."], "phases": {"wurtzite": {"static_permittivity_33": {"r²SCAN+rVV10": 16.09, "r²SCAN": 16.22, "PBEsol": 17.4, "LDA": 16.97, "HSE06": 16.13}, "static_permittivity_11": {"r²SCAN+rVV10": 9.45, "r²SCAN": 9.49, "PBEsol": 10.03, "LDA": 9.83, "HSE06": 9.24}, "optical_permittivity_33": {"r²SCAN+rVV10": 5.26, "r²SCAN": 5.23, "PBEsol": 5.77, "LDA": 5.72, "HSE06": 4.97}, "optical_permittivity_11": {"r²SCAN+rVV10": 4.98, "r²SCAN": 4.96, "PBEsol": 5.42, "LDA": 5.38, "HSE06": 4.72}, "e33_C_per_m2": {"r²SCAN+rVV10": 2.96, "r²SCAN": 2.88, "PBEsol": 3.13, "LDA": 3.27, "HSE06": 2.98}, "e31_C_per_m2": {"r²SCAN+rVV10": -0.79, "r²SCAN": -0.75, "PBEsol": -0.8, "LDA": -0.85, "HSE06": -0.76}, "e15_C_per_m2": {"r²SCAN+rVV10": -0.22, "r²SCAN": -0.21, "PBEsol": -0.22, "LDA": -0.23, "HSE06": -0.21}, "d33_pm_per_V": {"r²SCAN+rVV10": 30.4, "r²SCAN": 28.6, "PBEsol": 39.5, "LDA": 41.1, "HSE06": 31.2}, "d31_pm_per_V": {"r²SCAN+rVV10": -10.3, "r²SCAN": -9.7, "PBEsol": -13.3, "LDA": -13.9, "HSE06": -10.4}, "d15_pm_per_V": {"r²SCAN+rVV10": -2.2, "r²SCAN": -2.1, "PBEsol": -2.3, "LDA": -2.3, "HSE06": -2.0}, "d33f_pm_per_V": {"r²SCAN+rVV10": 16.0, "r²SCAN": 15.53, "PBEsol": 19.06, "LDA": 19.11, "HSE06": 16.49}, "e31f_C_per_m2": {"r²SCAN+rVV10": -2.85, "r²SCAN": -2.7, "PBEsol": -3.21, "LDA": -3.45, "HSE06": -2.86}, "thickness_coupling_kt2_percent": {"r²SCAN+rVV10": 24.9, "r²SCAN": 23.8, "PBEsol": 27.9, "LDA": 29.3, "HSE06": 25.6}, "C33_GPa": {"r²SCAN+rVV10": 185, "r²SCAN": 186, "PBEsol": 164, "LDA": 171, "HSE06": 181}, "C11_GPa": {"r²SCAN+rVV10": 299, "r²SCAN": 298, "PBEsol": 284, "LDA": 299, "HSE06": 301}, "C12_GPa": {"r²SCAN+rVV10": 156, "r²SCAN": 152, "PBEsol": 153, "LDA": 165, "HSE06": 153}, "C13_GPa": {"r²SCAN+rVV10": 129, "r²SCAN": 126, "PBEsol": 127, "LDA": 136, "HSE06": 128}, "C44_GPa": {"r²SCAN+rVV10": 100, "r²SCAN": 99, "PBEsol": 94, "LDA": 100, "HSE06": 102}, "sound_speed_along_c_km_per_s": {"r²SCAN+rVV10": 8.25, "r²SCAN": 8.22, "PBEsol": 7.93, "LDA": 8.06, "HSE06": 8.2}, "gap_eV": {"r²SCAN+rVV10": 3.25, "r²SCAN": 3.3, "PBEsol": 2.78, "LDA": 2.69, "HSE06": 4.19}, "lattice_constants_A": {"r²SCAN+rVV10": [3.284, 4.945], "r²SCAN": [3.286, 4.969], "PBEsol": [3.291, 4.919], "LDA": [3.268, 4.857], "HSE06": [3.287, 4.948]}, "what_explains_them_in_r²SCAN+rVV10": {"c_over_a": 1.506, "mean_u": 0.4034, "least_and_most_buckling_of_a_column_A": [0.28, 0.59], "volume_per_cation_site_A3": 23.1, "density_g_per_cm3": 3.62, "by_element": {"Al": {"coordination": 4.0, "bond_A": 1.903, "bader_charge_e": 2.5, "born_charge_11_33_e": [2.64, 2.76], "shift_against_N_pm_per_MV_per_cm": 0.34, "shift_against_N_pm_per_percent_of_strain": 1.29}, "Sc": {"coordination": 4.1, "bond_A": 2.072, "bader_charge_e": 1.9, "born_charge_11_33_e": [3.04, 3.4], "shift_against_N_pm_per_MV_per_cm": 0.63, "shift_against_N_pm_per_percent_of_strain": 2.53}, "Zn": {"coordination": 3.8, "bond_A": 2.029, "bader_charge_e": 1.09, "born_charge_11_33_e": [1.88, 1.93], "shift_against_N_pm_per_MV_per_cm": 0.73, "shift_against_N_pm_per_percent_of_strain": 1.05}, "N": {"coordination": 3.8, "bond_A": 1.947, "bader_charge_e": -2.25, "born_charge_11_33_e": [-2.73, -2.94]}, "O": {"coordination": 3.7, "bond_A": 2.015, "bader_charge_e": -1.46, "born_charge_11_33_e": [-2.47, -2.47], "shift_against_N_pm_per_MV_per_cm": 0.07, "shift_against_N_pm_per_percent_of_strain": 0.8}}, "largest_shear_stress_that_the_held_shape_leaves_GPa": 0.5, "vacancies'_and_guest_anions'_sites": [{"what": "O", "bonded_sites": ["Sc", "Sc", "Sc", "Zn"], "nearest_dopant_A": 2.0}, {"what": "O", "bonded_sites": ["Al", "Sc", "Sc", "Sc"], "nearest_dopant_A": 3.1}, {"what": "O", "bonded_sites": ["Sc", "Sc", "Sc", "Zn"], "nearest_dopant_A": 2.0}, {"what": "O", "bonded_sites": ["Al", "Sc", "Sc", "Zn"], "nearest_dopant_A": 1.9}], "effective_polar_frequency_11_33_per_cm": [598, 411], "ions'_part_of_the_permittivity_33": {"linear": 10.83, "between fields of ±1 MV/cm": 10.82}, "with_the_ions_clamped": {"e33_C_per_m2": -0.45, "C33_GPa": 346}, "ions'_part_of_e33_C_per_m2": {"linear": 3.41, "between strains of ±0.5%": 3.42}}}}, "changes": {"from": "AlN with Sc on 33.3% of the cation sites, stress-free", "the wurtzite phase's static permittivity along c": {"r²SCAN+rVV10": 3.16, "r²SCAN": 3.33, "PBEsol": 3.49, "LDA": 3.21, "HSE06": 3.35, "methods_agree_on_the_sign": "yes"}, "the wurtzite phase's e33, in C/m²": {"r²SCAN+rVV10": 0.44, "r²SCAN": 0.47, "PBEsol": 0.44, "LDA": 0.42, "HSE06": 0.45, "methods_agree_on_the_sign": "yes"}, "the wurtzite phase's d33 with its plane clamped, in pm/V": {"r²SCAN+rVV10": 3.94, "r²SCAN": 4.21, "PBEsol": 4.54, "LDA": 3.82, "HSE06": 4.32, "methods_agree_on_the_sign": "yes"}, "the wurtzite phase's thickness coupling kt², in %": {"r²SCAN+rVV10": 3.9, "r²SCAN": 4.5, "PBEsol": 3.9, "LDA": 2.9, "HSE06": 4.2, "methods_agree_on_the_sign": "yes"}, "the wurtzite phase's C33, in GPa": {"r²SCAN+rVV10": -24, "r²SCAN": -27, "PBEsol": -21, "LDA": -16, "HSE06": -27, "methods_agree_on_the_sign": "yes"}}, "r²SCAN+rVV10_structure_of_the_wurtzite_phase": {"cell_A": [[9.853, 0.0, 0.0], [0.0, 11.377, 0.0], [0.0, 0.0, 9.89]], "fractional_positions": {"Al": "0.9993 0.0095 0.0036; 0.1667 0.2424 0.0064; 0.9984 0.1588 0.2562; 0.9929 0.0066 0.5061; 0.1533 0.2524 0.5011; 0.9953 0.1668 0.7528; 0.1580 0.9264 0.2572; 0.9893 0.4931 0.5186; 0.9941 0.6707 0.7337; 0.1597 0.9219 0.7519; 0.3346 0.1695 0.2635; 0.5048 0.4045 0.2673; 0.5118 0.2463 0.5039; 0.3417 0.4964 0.0159; 0.5001 0.7504 0.0006; 0.5099 0.9210 0.2603; 0.5134 0.7514 0.5064; 0.5033 0.9138 0.7479; 0.8362 0.2402 0.0047; 0.6699 0.1602 0.2603; 0.6733 0.9984 0.5071; 0.8334 0.2487 0.5039; 0.6764 0.1629 0.7490; 0.8351 0.9219 0.2589; 0.6791 0.5024 0.5067; 0.8271 0.7518 0.5095; 0.6703 0.6717 0.7552; 0.8381 0.9229 0.7487", "Sc": "0.1596 0.4117 0.2306; 0.9983 0.4939 0.9628; 0.1616 0.7561 0.0001; 0.1567 0.7548 0.4934; 0.3325 0.9998 0.0057; 0.5034 0.2542 0.9980; 0.3356 0.9992 0.4860; 0.3297 0.1644 0.7363; 0.5081 0.4176 0.7367; 0.3383 0.6752 0.2455; 0.3295 0.4938 0.4807; 0.3351 0.6691 0.7449; 0.6686 0.9994 0.9944; 0.8313 0.4104 0.2296; 0.8330 0.7584 0.9911; 0.6685 0.6687 0.2426", "Zn": "0.1609 0.4050 0.7602; 0.9926 0.6793 0.2679; 0.8270 0.4068 0.7558; 0.6642 0.4994 0.9802", "N": "0.9968 0.0015 0.1964; 0.1652 0.2302 0.1995; 0.9943 0.1660 0.4458; 0.1425 0.4129 0.4440; 0.9992 0.0041 0.6963; 0.1494 0.2453 0.6896; 0.0020 0.1700 0.9470; 0.1817 0.4082 0.9802; 0.1623 0.7655 0.2112; 0.9807 0.6564 0.4727; 0.1475 0.9295 0.4453; 0.9998 0.5063 0.7165; 0.1546 0.7583 0.7103; 0.1534 0.9277 0.9444; 0.3373 0.0026 0.2274; 0.5046 0.2454 0.2139; 0.3330 0.1854 0.4581; 0.5196 0.4101 0.4597; 0.3327 0.9832 0.6994; 0.5174 0.2403 0.6950; 0.3256 0.1700 0.9470; 0.4898 0.4248 0.9430; 0.3497 0.4904 0.2175; 0.5047 0.7685 0.1907; 0.3465 0.6756 0.4609; 0.5205 0.9104 0.4501; 0.5148 0.7541 0.6966; 0.3386 0.6592 0.9670; 0.4970 0.9048 0.9379; 0.6694 0.0013 0.2071; 0.8342 0.2310 0.1980; 0.6709 0.1612 0.4512; 0.8330 0.4128 0.4498; 0.6690 0.9980 0.7016; 0.8347 0.2384 0.6932; 0.6788 0.1703 0.9392; 0.8282 0.4011 0.9784; 0.8341 0.7661 0.1974; 0.6703 0.6663 0.4528; 0.8352 0.9169 0.4537; 0.6757 0.5162 0.6956; 0.8315 0.7574 0.7063; 0.6574 0.6714 0.9492; 0.8488 0.9295 0.9377", "O": "0.9945 0.5126 0.1803; 0.9981 0.6703 0.9265; 0.3283 0.4980 0.6876; 0.6492 0.4887 0.2114"}}, "run_times": ["one phase's search with PET-MAD, and its r²SCAN+rVV10 relaxations in our DFT code, 2 runs (96 atoms): 1,123 to 2,187 s each on 8 vCPUs (AMD EPYC).", "r²SCAN+rVV10 relaxations and responses to fields and strains, for 1 phase, in our DFT code (96 atoms): 609 s on 16 vCPUs (AMD EPYC).", "the phases relaxed again in r²SCAN, in our DFT code, with steps from PET-MAD (96 atoms): 50 s on 8 vCPUs (AMD EPYC).", "r²SCAN relaxations and responses to fields and strains, for 1 phase, in our DFT code (96 atoms): 467 s on 16 vCPUs (AMD EPYC).", "the phases relaxed again in PBEsol, in our DFT code, with steps from PET-MAD (96 atoms): 52 s on 8 vCPUs (AMD EPYC).", "PBEsol relaxations and responses to fields and strains, for 1 phase, in our DFT code (96 atoms): 939 s on 16 vCPUs (Intel Xeon).", "the phases relaxed again in LDA, in our DFT code, with steps from PET-MAD (96 atoms): 196 s on 8 vCPUs (Intel Xeon).", "LDA relaxations and responses to fields and strains, for 1 phase, in our DFT code (96 atoms): 278 s on 16 vCPUs (AMD EPYC).", "HSE06 relaxations and responses to fields and strains, for 1 phase, in our DFT code (96 atoms): 9,683 s on 16 vCPUs (Intel Xeon Platinum 8488C)."]}